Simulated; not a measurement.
{"formula": "Mg3Pd5", "space_group": "Cmmm", "property": "optical response and colour of a metal", "method": {"name": "r²SCAN", "program": "dft", "known_error": "In our tests on 21 metals, its reflectance near 633 nm missed the measured one by 4 percentage points in the median, but by 19 to 28 in copper, TiN and AuAl₂, and in an earlier test by 38 in VN."}, "notes": ["The spectrum is that of independent particles, without local fields or spin–orbit coupling. The free electrons' damping isn't calculated, but taken as 0.1 eV. The transitions between bands are smeared by 0.1 eV, and their lifetimes, which would smooth peaks and dips, are left out.", "A reflectance is a flat surface's at normal incidence, and the colour is that of its mirror reflection in daylight. They and ε are means over polarisations. The film is free-standing and has that mean ε, and the sunlight is AM1.5G. The sphere is far smaller than the wavelength, and a value for a range is a mean over photon energy.", "The lowest plasmon is taken as the first energy at which ε₁ rises through zero with an ε₂ under 2, or under 5 if that zero is sharp."], "values": {"unscreened_plasma_energy_of_free_electrons_eV": 5.54, "least_unscreened_plasma_energy_over_polarisations_eV": 5.03, "polarisation_of_plasmon_and_onset": "along a", "lowest_plasmon_eV": null, "interband_onset_eV": null, "reflectance_percent": {"450 nm": 57, "550 nm": 63, "633 nm": 65, "650 nm": 65}, "permittivity_at_633_nm": {"ε1": -10, "ε2": 21}, "interband_ε2": {"0.5 eV": 50, "0.75 eV": 20, "1 eV": 18, "1.25 eV": 21, "1.5 eV": 24, "2 eV": 19, "3 eV": 9.1, "5 eV": 4.3}, "plasmonic_quality_−ε1/ε2_at_633_nm": 0.48, "colour_CIELAB": {"L*": 83, "a*": 0, "b*": 5, "C*": 5}, "sunlight_absorbed_by_an_opaque_piece_percent": 35, "daylight_through_a_10_nm_film_percent": 27, "width_of_hyperbolic_range_eV": 0.0, "absorption_of_a_small_sphere_in_water_um2_per_um3": {"400 to 700 nm": 20, "700 to 1350 nm": 5.7}, "mean_interband_ε2_from_800_to_2500_nm": 23}, "structure": {"cell": {"a": 7.093, "b": 8.3, "c": 4.184}, "sites": [["Mg", "2a", 0, 0, 0], ["Mg", "4j", 0, 0.2772, 0.5], ["Pd", "2b", 0.5, 0, 0], ["Pd", "4e", 0.25, 0.25, 0], ["Pd", "4h", 0.2237, 0, 0.5]], "relaxed_in": "r²SCAN", "starting_structure": "a calculated one from the Alexandria database"}, "ground_state": {"method": "r²SCAN", "program": "dft", "energy_above_hull_meV_per_atom": 0, "magnetic_order": "none"}, "notes_on_the_results": {"notes": ["The free electrons' plasma energy is 5.54 eV (6.0 along a, 5.0 along b and 5.6 along c). The plasmon is given for light polarised along a, where the crystal conducts best. That polarisation's ε₁ first rises through zero at 7.42 eV, but with an ε₂ of 2.1 that is too damped to count as a plasmon. With such a loss a zero counts only if its width is under a fifth of its energy, and this one's width is 3.06 eV. That polarisation has no plasmon up to 24 eV.", "Up to 8 eV, the mean ε₂ of the transitions between bands has a local peak of 25 at 1.6 eV. For light polarised along a, the ε₂ of the transitions between bands is already over 1 at 0.3 eV, the lowest energy that is looked at, so no onset is given.", "The absorption of a small sphere of it in water has no strong, clear peak between 0.5 and 5 eV, but rises to 106 μm² per μm³ by 5 eV. The sphere's plasmon needs ε₁ near −3.5 and a small ε₂.", "From 6.97 eV to 7.41 eV, ε₁ is negative for one polarisation and positive for another, and that is the widest of several such stretches. But to count as hyperbolic it has to be larger in size than ε₂ in both, and no such range is 0.05 eV wide. Within that stretch it comes nearest at 7.29 eV, where ε is −0.18 + 2.1i along a, 0.03 + 2.2i along b and 0.19 + 2.2i along c."]}, "run_times": {"this_property": ["r²SCAN single point with independent-particle optics (8 atoms, 512 k-points, 124 bands, k·p interpolation between the k-points): 1.9 min on 4 vCPUs (AMD EPYC)."]}}